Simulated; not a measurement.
{"formula": "Ni9AlSi2", "space_group": "P4/mmm", "property": "optical response and colour of a metal", "method": {"name": "r²SCAN", "program": "dft", "known_error": "In our tests on 21 metals, its reflectance near 633 nm missed the measured one by 4 percentage points in the median, but by 19 to 28 in copper, TiN and AuAl₂, and in an earlier test by 38 in VN."}, "notes": ["The spectrum is that of independent particles, without local fields or spin–orbit coupling. The free electrons' damping isn't calculated, but taken as 0.1 eV. The transitions between bands are smeared by 0.1 eV, and their lifetimes, which would smooth peaks and dips, are left out.", "A reflectance is a flat surface's at normal incidence, and the colour is that of its mirror reflection in daylight. They and ε are means over polarisations. The film is free-standing and has that mean ε, and the sunlight is AM1.5G. The sphere is far smaller than the wavelength, and a value for a range is a mean over photon energy.", "These are the figures of the magnetic order that is given, and can change much with that order. The plasma energy and colour can be far off if the moments are false.", "The lowest plasmon is taken as the first energy at which ε₁ rises through zero with an ε₂ under 2, or under 5 if that zero is sharp. The strongest peak of energy loss can lie far higher. Over 8 eV ε₁ often grazes zero, so the plasmon can be many eV wide, and another zero could have counted. Its energy hasn't been tested against measurement."], "caution": "The crystal's structure or ground state is in some doubt; see the notes after the results.", "values": {"unscreened_plasma_energy_of_free_electrons_eV": 2.31, "least_unscreened_plasma_energy_over_polarisations_eV": 2.14, "polarisation_of_plasmon_and_onset": "across c", "lowest_plasmon_eV": 19.78, "interband_onset_eV": null, "reflectance_percent": {"450 nm": 64, "550 nm": 67, "633 nm": 68, "650 nm": 69}, "permittivity_at_633_nm": {"ε1": -13, "ε2": 29}, "interband_ε2": {"0.5 eV": 25, "0.75 eV": 56, "1 eV": 75, "1.25 eV": 69, "1.5 eV": 51, "2 eV": 27, "3 eV": 8.8, "5 eV": 8.0}, "plasmonic_quality_−ε1/ε2_at_633_nm": 0.45, "colour_CIELAB": {"L*": 86, "a*": -1, "b*": 3, "C*": 3}, "sunlight_absorbed_by_an_opaque_piece_percent": 33, "daylight_through_a_10_nm_film_percent": 17, "width_of_hyperbolic_range_eV": 0.0, "absorption_of_a_small_sphere_in_water_um2_per_um3": {"400 to 700 nm": 16, "700 to 1350 nm": 2.5}, "mean_interband_ε2_from_800_to_2500_nm": 59}, "structure": {"cell": {"a": 3.485, "c": 10.455}, "sites": [["Ni", "1a", 0, 0, 0], ["Ni", "2e", 0, 0.5, 0.5], ["Ni", "2g", 0, 0, 0.3364], ["Ni", "4i", 0, 0.5, 0.172], ["Al", "1c", 0.5, 0.5, 0], ["Si", "2h", 0.5, 0.5, 0.3332]], "relaxed_in": "r²SCAN", "starting_structure": "a calculated one from the Alexandria database"}, "ground_state": {"method": "r²SCAN", "program": "dft", "energy_above_hull_meV_per_atom": 1, "magnetic_order": "ferromagnetic", "kind_of_order_is_decided_in_this_method": false}, "notes_on_the_results": {"notes": ["The free electrons' plasma energy is 2.31 eV (2.4 across c and 2.1 along c). The plasmon is given for light polarised across c, where the crystal conducts best. That polarisation's ε₁ first rises through zero at 0.30 eV, but with an ε₂ of 36 that is too damped to count as a plasmon. The lowest zero that is sharp, or has little loss, is the plasmon at 19.78 eV.", "Up to 8 eV, the mean ε₂ of the transitions between bands has local peaks of 76 at 1.1 eV and 8.6 at 5.2 eV. For light polarised across c, the ε₂ of the transitions between bands is already over 1 at 0.3 eV, the lowest energy that is looked at, so no onset is given. A clear window, in which it stays under 1 just above the plasmon, is looked for only where the plasmon lies under 5 eV.", "Between 0.5 and 5 eV, a small sphere of it in water absorbs with its most prominent peak at 3.88 eV, where its cross-section for each volume is 55 μm² per μm³ and ε is −0.87 + 6.3i for the polarisation that absorbs most. The sphere's plasmon needs ε₁ near −3.5 and a small ε₂.", "From 7.67 eV to 7.92 eV, ε₁ is negative for one polarisation and positive for another, and that is the widest of several such stretches. But to count as hyperbolic it has to be larger in size than ε₂ in both, and no such range is 0.05 eV wide. Within that stretch it comes nearest at 7.84 eV, where ε is −0.73 + 5.5i across c and 0.21 + 5.9i along c.", "The remaining notes are on the crystal's structure and ground state.", "The magnetic order is undecided, since the lowest states are too close to rank with confidence. DFT often gives a metal weak moments that the real one lacks, so this one's may not be real."]}, "run_times": {"this_property": ["r²SCAN single point with independent-particle optics (12 atoms, 784 k-points, 196-point k-mesh for the optics, 179 bands, k·p interpolation between the k-points, spin-polarised): 63 s on 16 vCPUs (AMD EPYC)."]}}